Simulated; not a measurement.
{"formula": "Ca2Pt3GaSi4", "space_group": "P-4m2", "property": "electric field gradients and quadrupole couplings", "method": {"name": "r²SCAN", "program": "dft", "known_error": "These runs use's own PAW data, which differ from the ground state's."}, "notes": ["The gradients are for atoms at rest. Vzz is the tensor's principal value of largest size. A coupling is the size of eQVzz/h, for the isotope's tabulated quadrupole moment Q (Stone, IAEA, INDC(NDS)-0833, 2021). A site's number counts its element's sites in the structure's order.", "Spin–orbit coupling is left out, which can move the gradients at and beside Pt. In our tests it moved some heavy elements' by next to nothing, and Bi's in Bi₂Se₃ by over half."], "caution": "Some of these results are doubtful; see the notes after them.", "structure": {"cell": {"a": 4.141, "c": 10.21}, "sites": [["Ca", "2g", 0, 0.5, 0.252], ["Pt", "1a", 0, 0, 0], ["Pt", "2g", 0, 0.5, 0.6239], ["Ga", "1b", 0.5, 0.5, 0], ["Si", "1c", 0.5, 0.5, 0.5], ["Si", "1d", 0, 0, 0.5], ["Si", "2g", 0, 0.5, 0.858]], "relaxed_in": "r²SCAN", "starting_structure": "a calculated one from the Alexandria database"}, "values": {"sites": {"Ca": {"Vzz_1e21_V_per_m2": 1.5, "asymmetry": 0.4, "isotope": "43Ca", "quadrupole_coupling_size_MHz": 1.48, "highest_NQR_line_MHz": 0.312}, "Pt1": {"Vzz_1e21_V_per_m2": -11.8, "asymmetry": 0.0, "Vzz_axis": "along c"}, "Pt2": {"Vzz_1e21_V_per_m2": -6.62, "asymmetry": 0.05, "Vzz_axis": "along c (towards a neighbouring Si)"}, "Ga": {"Vzz_1e21_V_per_m2": -6.17, "asymmetry": 0.0, "isotope": "69Ga", "quadrupole_coupling_size_MHz": 25.5, "highest_NQR_line_MHz": 12.8}, "Si1": {"Vzz_1e21_V_per_m2": -2.39, "asymmetry": 0.0}, "Si2": {"Vzz_1e21_V_per_m2": -1.96, "asymmetry": 0.0}, "Si3": {"Vzz_1e21_V_per_m2": 1.08, "asymmetry": 0.51}}}, "ground_state": {"method": "r²SCAN", "program": "dft", "energy_above_hull_meV_per_atom": 6, "magnetic_order": "none"}, "notes_on_the_results": {"notes": ["By Löwdin's projections in the DFT code, Pt1's d orbitals hold 9.02 electrons, and dxy + dx²−y² − (dxz + dyz)/2 − dz² is +0.02, with z along the axis of Vzz; Pt2's d orbitals hold 8.96 electrons, and dxy + dx²−y² − (dxz + dyz)/2 − dz² is −0.03, with z along the axis of Vzz. These counts move charge from anions to cations, so they compare only between sites with like neighbours, and to about 0.03 electron. A positive imbalance makes Vzz more positive, but uneven p orbitals, which aren't counted, often outweigh it.", "The gradient at Pt1 and Pt2 is what is left of large parts that cancel.", "At Ca, Ga, Si1, Si2 and Si3, a coarser mesh of k-points may change the gradient by up to a quarter, or by 0.04 × 10²¹ V/m² where it is small.", "We haven't compared a gradient at Pt1 and Pt2 with measurement, so the known error doesn't cover it."]}, "run_times": {"this_property": ["r²SCAN single point with electric field gradients (10 atoms, 2,250 k-points): 2.5 min on 4 vCPUs (Intel Xeon).", "r²SCAN single point with electric field gradients on a coarser k-mesh as a check (10 atoms, 1,024 k-points): 34 s on 4 vCPUs (Intel Xeon).", "r²SCAN single point (10 atoms, 486 k-points): 36 s on 4 vCPUs (AMD EPYC).", "Together these used 15 vCPU-minutes."]}}